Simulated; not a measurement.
{"formula": "La6PdSe5", "space_group": "C2/m", "property": "orbital make-up of the electronic states", "method": {"name": "r²SCAN+rVV10, with Löwdin's projections of the states", "program": "our DFT code", "known_error": "In our tests on 61 crystals, our DFT code and VASP agreed within 0.05 eV on a centre and 1 point on a share nine times in ten, but another choice of orbitals often changes a share by 10 to 60% of itself, and typically moves a centre by 0.1 eV, or by 0.3 for an early metal's d and 0.7 for a metal's p."}, "notes": ["Our DFT code projects the states on free atoms' orbitals, made orthogonal by Löwdin's method, and our own script averages over energy, so counts and shares are approximate.", "A shell's centre is the mean energy of the middle 80% of its filled states, over all its element's atoms, and its marks are the means around their 10% and 90% points. Its count includes its share of the bonds, so a formally empty shell has one too.", "Energies are from the Fermi level, and states are counted down to −12 eV, or −17 for La 5d and Se 4p. A shell may have gaps between its marks, so its centre is a mean and needn't be a level. Weight in a distant band can pull a mark far out, and the centre too.", "Densities of states are of both spins, and are converged to about 5%, except beside narrow peaks and in dips. Those at the Fermi level are averaged over about 0.1 eV, so beside a steep edge they take in its tail.", "The rest of the states lies in shells that aren't named, such as most elements' outer s, or in no orbital, as between the atoms. Most metals' empty p shells aren't projected on, so their neighbours' counts and shares take in part of that weight.", "The d shell of La is wide enough to take in part of the neighbours' states, so its weight in the filled states and at the Fermi level can be too high.", "The f shell of La is empty in the free atom, so its count is mixed in from other states, and its weight in the filled states and at the Fermi level depends much on the projection.", "These states are calculated without spin–orbit coupling, which would split Se 4p."], "values": {"filled_shells": {"La 5d": {"electrons_per_atom": 2.1, "centre_eV": -2.85, "lower_mark_eV": null, "upper_mark_eV": -0.3}, "La 4f": {"electrons_per_atom": 0.2, "centre_eV": -2.59, "lower_mark_eV": -4.5, "upper_mark_eV": -0.2}, "Pd 4d": {"electrons_per_atom": 9.2, "centre_eV": -3.41, "lower_mark_eV": -4.0, "upper_mark_eV": -3.2}, "Se 4p": {"electrons_per_atom": 4.4, "centre_eV": -4.29, "lower_mark_eV": -5.1, "upper_mark_eV": -3.5}}, "states_at_the_fermi_level_per_eV_per_atom": 0.46, "mean_states_per_eV_per_atom_in_ranges_from_the_fermi_level": {"−1.5 to 0 eV": 0.33, "−0.3 to 0 eV": 0.56, "0 to 0.3 eV": 0.55, "0 to 1.5 eV": 0.94}, "shares_at_the_fermi_level_percent": {"La 5d": 73, "La 4f": 10, "Se 4p": 4, "Pd 4d": 1, "the rest": 11}, "states_at_the_fermi_level_per_eV_per_atom_of_its_element": {"La 5d": 0.68, "La 4f": 0.094, "Pd 4d": 0.053, "Se 4p": 0.049}}, "structure": {"cell": {"a": 7.467, "b": 12.89, "c": 7.452, "beta": 109.54}, "sites": [["La", "4i", 0.2473, 0, 0.7499], ["La", "8j", 0.2464, 0.1651, 0.2464], ["Pd", "2a", 0, 0, 0], ["Se", "2d", 0, 0.5, 0.5], ["Se", "4g", 0, 0.3341, 0], ["Se", "4h", 0, 0.1703, 0.5]], "relaxed_in": "r²SCAN+rVV10", "starting_structure": "a calculated one from the Alexandria database"}, "ground_state": {"method": "r²SCAN+rVV10", "program": "our DFT code", "energy_above_hull_meV_per_atom": 20, "magnetic_order": "none"}, "notes_on_the_results": {"notes": ["Part of La 5d lies far down, among the s bands, which pull its lower mark down to −8.0 eV, so that isn't given as a value.", "Within 1.5 eV of the Fermi level the density of states, per eV and atom and averaged over about 0.1 eV, is highest (2.56) at the upper end of that range. Unaveraged, it is under 0.002, as in a gap or a very light band, from about −2.03 to −0.98 eV."]}, "run_times": {"this_property": ["Our DFT code, r²SCAN+rVV10 single point with density of states (12 atoms, 180 k-points, 1,210-point k-mesh for the density of states): 67 s on 16 vCPUs (AMD EPYC)."]}}